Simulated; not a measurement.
{"formula": "Na3OsN3", "space_group": "Cmcm", "property": "refractive index and optical absorption", "method": {"name": "r²SCAN by independent particles, moved to HSE06's gap, without excitons, local fields, phonons or spin–orbit coupling", "program": "dft", "known_error": "In our tests on 54 crystals with direct gaps over 1.2 eV, it missed the refractive index measured below the gap by 3% on average, while Abbe numbers were about a quarter too high, and absorption near the edge was often only half the measured."}, "notes": ["If p, d or f levels of Os form a band edge, spin–orbit coupling mixes them, which can brighten a weak or forbidden transition, though not one that parity forbids, and can shrink the spread between polarisations.", "If this gap lies between the filled and the empty d levels of Os, excitations within that shell can absorb light far below it.", "The onsets share the error of HSE06's gap. In our tests on 13 compounds of Ru, Rh or Os without moments, to which it gave under 2.3 eV, HSE06's gap was always wider than the measured one, by 0.35 eV on average.", "Coordinates of k are in the reciprocal axes of the conventional cell.", "The remaining notes are on the crystal's structure and ground state.", "One of its competing phases is an azide, and r²SCAN makes azides too stable beside N₂. So an azide can seem stable though the real one would release energy by giving off N₂.", "The gap in r²SCAN is typically 20 to 30% too narrow, by our tests."], "caution": "Some of these results are doubtful; see the notes after them.", "structure": {"cell": {"a": 8.359, "b": 10.524, "c": 5.069}, "sites": [["Na", "4c", 0, 0.1029, 0.25], ["Na", "8g", 0.2083, 0.3904, 0.25], ["Os", "4c", 0, 0.7015, 0.25], ["N", "4c", 0, 0.8688, 0.25], ["N", "8g", 0.184, 0.6214, 0.25]], "relaxed_in": "r²SCAN", "starting_structure": "a guess, made by putting other elements into another crystal's structure, and relaxing or resizing it with learned potentials"}, "values": {"refractive_index_at_long_wavelengths": 2.03, "electronic_permittivity": 4.13, "refractive_index_at_589_nm": 2.11, "refractive_index_at_589_nm_by_polarisation": {"along a": 2.24, "along b": 2.2, "along c": 1.87}, "birefringence_at_long_wavelengths": 0.341, "birefringence_at_589_nm": 0.368, "abbe_number": 18, "onset_of_direct_absorption_at_1_per_μm_eV": 3.77, "onset_above_band_gap_eV": 0.49, "onset_of_direct_absorption_at_10_per_μm_eV": 4.09, "direct_absorption_at_589_nm_per_μm": 0, "efficiency_of_an_ideal_solar_cell_0.5_μm_thick_by_direct_absorption_percent": 1.1}, "ground_state": {"method": "r²SCAN", "program": "dft", "energy_above_hull_meV_per_atom": 0, "magnetic_order": "none"}, "notes_on_the_results": {"notes": ["Every transition is moved up by 1.02 eV, which makes the least direct gap 3.31 eV, as in HSE06. The band gap in HSE06 is 3.28 eV, and without phonons nothing is absorbed between the two.", "The transition across r²SCAN's least direct gap, at the zone-boundary point k = (0, 1, 0), is forbidden or nearly so: its Kane energy 2|p|²/m is under 0.01 eV. The first transition at that point whose mean Kane energy is 1 eV or more lies 1.50 eV higher.", "Direct absorption that is under 1 per μm, but can still matter in a thick piece, begins at the least direct gap of 3.31 eV.", "Some polarisation reaches 1 per μm at 3.35 eV, but from 3.54 to 3.73 eV none does, and only at 3.85 eV do they all. By axis, it is first reached at 3.85 eV along a, 3.80 eV along b and 3.35 eV along c. In between, the strongest absorption falls back to 0.85 per μm, at 3.55 eV.", "Up to 10 eV, the mean ε₂, smoothed by 0.1 eV, has peaks of 4.5 at 5.6 eV, 4.7 at 6.1 eV and 11 at 7.2 eV.", "A weaker band lies below the main absorption, and the onset at 1 per μm may be either's."]}, "run_times": {"this_property": ["HSE06 single point with band energies (14 atoms, 54 k-points, bands at 6 k-points): 27 s on 16 vCPUs (Intel Xeon).", "r²SCAN single point with independent-particle optics (14 atoms, 90 k-points, 115 bands, k·p interpolation between the k-points): 84 s on 4 vCPUs (Intel Xeon).", "r²SCAN single point with independent-particle optics (14 atoms, 90 k-points, 1 k-point for the optics, 32 empty bands): 27 s on 4 vCPUs (Intel Xeon).", "Together these used 15 vCPU-minutes."]}}